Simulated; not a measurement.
{"formula": "Y6C3Te2", "space_group": "C2/m", "property": "vacancy", "of": {"defect": "C vacancy", "site": ["C", "4g", 0, 0.3297, 0], "charge": 0}, "method": {"name": "r²SCAN supercell, relaxed in a fixed cell", "program": "dft", "known_error": "In 25 pure metals the vacancy's energy was 0.3 eV from the measured one on average and up to 1.1 eV off; no alloy or metallic compound was checked, and of magnetic compounds only two oxides, whose O vacancies were 0.3 and 0.9 eV too high."}, "notes": ["It is in a ferromagnetic supercell of 55 atoms that repeats every 11.2 Å.", "In the compound the chemical potential of C is at most its element's, and wherever it is lower, the vacancy costs less by as much.", "An element's sites are numbered in the order in which the structure lists them.", "The values leave out spin–orbit coupling.", "The remaining notes are on the crystal's structure and ground state.", "r²SCAN can give a metal moments that are too large, or that the real one lacks, and can choose the wrong order."], "structure": {"cell": {"a": 6.49, "b": 11.252, "c": 7.405, "beta": 107.13}, "sites": [["Y", "4i", 0.2708, 0, 0.8187], ["Y", "8j", 0.228, 0.1674, 0.1851], ["C", "2a", 0, 0, 0], ["C", "4g", 0, 0.3297, 0], ["Te", "4h", 0, 0.1658, 0.5]], "relaxed_in": "r²SCAN", "starting_structure": "a calculated one from the Alexandria database"}, "values": {"formation_energy_with_its_atom_put_in_its_element_eV": 1.94, "the_same_with_no_atom_moved_eV": 2.42, "element_as": "graphite (space group P6_3/mmc)", "change_of_net_moment_muB": 0.4}, "ground_state": {"method": "r²SCAN", "program": "dft", "energy_above_hull_meV_per_atom": 0, "magnetic_order": "ferromagnetic"}, "notes_on_the_results": {"notes": ["Of the sites that DFT relaxed, the cheapest is C2.", "Relaxing moves the nearest atoms: 6 Y by 0.09 to 0.22 Å outwards.", "A learned potential (PET-OMat) gave DFT its first guesses, and found no other low minimum by pushing the atoms around this vacancy. Also relaxed: C1, at the same energy (its largest move is Y's 0.23 Å)."]}, "run_times": {"this_property": ["The learned potential PET-OMat, relaxations of a supercell with a vacancy (54 atoms, 2 defect positions): 30 s on 16 vCPUs (AMD EPYC).", "r²SCAN relaxation in a fixed cell, 3 runs (18 k-points, spin-polarised, 4 steps): from 50 s (54 atoms) to 2.1 min (55 atoms) on 16 vCPUs, summing to 4.8 min.", "r²SCAN single point, 5 runs (spin-polarised): from 65 s (54 atoms, 18 k-points) to 12 min (54 atoms, 120 k-points) on 16 vCPUs (Intel Xeon), summing to 23 min.", "r²SCAN single point (11 atoms, 90 k-points, spin-polarised): 31 s on 4 vCPUs (Intel Xeon).", "Together these used 7.5 vCPU-hours.", "Its runs, timed or not, include those on the perfect crystal, but not any shared ones behind its element's energy."]}}